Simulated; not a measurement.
{"series": "Ions by the loss of acac from M(acac)(CO), in the gas", "what_changes": "the central atom, M", "about": "These values are gathered from the members' own records, and the series may have further members that aren't given here. A pair of members is compared in the methods that have both. The methods disagree on it if two put it in opposite orders, each by more than any stated margin, and it's otherwise too close to tell if one is within that margin. Signs are counted likewise. A percentage is null where the mean size is within the margin. Agreement between methods doesn't show that they're right.", "quantities": [{"quantity": "the threshold at 0 K of dissociative attachment, with the electron on what is lost, in eV", "methods_and_checks": ["A threshold is the least energy that an electron has to bring for the parts at rest, with no barrier or resonance calculated, and a negative one means that the step gives out energy. Single points in PySCF, in a triple-zeta basis with diffuse functions (quadruple zeta for CCSD(T)), on ωB97X-D3(BJ) structures, with a shared spin–orbit shift and, unless the value is vertical, zero-point energy. A member may never have been made. Each ion has the lowest form that any start reached. Other isomers weren't searched for, and may lie lower. Thresholds of attachment aren't checked against measurements."], "members": [{"member": "e⁻ + Ru(acac)(CO) → Ru(CO) + acac⁻", "ωB97M-V": 1.1, "PBE0-D3(BJ)": 1.07, "r²SCAN-D4": 1.18, "B2GP-PLYP-D3(BJ)": 1.09}, {"member": "e⁻ + Co(acac)(CO) → Co(CO) + acac⁻", "note": "In ωB97M-V, Co(CO) is a mixture of spins (⟨S²⟩ is 0.99, against 0.75 for a pure doublet), and no energy is corrected for that.", "ωB97M-V": 1.8, "PBE0-D3(BJ)": 1.85, "r²SCAN-D4": 1.89, "B2GP-PLYP-D3(BJ)": 2.13}, {"member": "e⁻ + Rh(acac)(CO) → Rh(CO) + acac⁻", "ωB97M-V": 0.61, "PBE0-D3(BJ)": 0.73, "r²SCAN-D4": 0.98, "B2GP-PLYP-D3(BJ)": 0.69}, {"member": "e⁻ + Ir(acac)(CO) → Ir(CO) + acac⁻", "ωB97M-V": 0.8, "PBE0-D3(BJ)": 0.89, "r²SCAN-D4": 1.02, "B2GP-PLYP-D3(BJ)": 0.89}, {"member": "e⁻ + Cu(acac)(CO) → Cu(CO) + acac⁻", "ωB97M-V": 1.77, "PBE0-D3(BJ)": 1.65, "r²SCAN-D4": 1.89, "B2GP-PLYP-D3(BJ)": 1.99}], "agreement": {"margin": 0.05, "all methods": {"on_each_member's_sign": {"agree": 5, "disagree": 0}, "on_each_pair's_order": {"agree": 8, "disagree": 0, "too_close_to_tell": 2}}, "PBE0-D3(BJ) against ωB97M-V": {"on_each_member's_sign": {"agree": 5, "disagree": 0}, "on_each_pair's_order": {"agree": 9, "disagree": 0, "too_close_to_tell": 1}, "mean_difference": 0.022, "mean_absolute_difference_as_percent_of_the_mean_size": 6.7, "mean_absolute_difference_in_changes_between_members_as_percent_of_their_mean_size": 17.9}, "r²SCAN-D4 against ωB97M-V": {"on_each_member's_sign": {"agree": 5, "disagree": 0}, "on_each_pair's_order": {"agree": 8, "disagree": 0, "too_close_to_tell": 2}, "mean_difference": 0.176, "mean_absolute_difference_as_percent_of_the_mean_size": 14.5, "mean_absolute_difference_in_changes_between_members_as_percent_of_their_mean_size": 21.2}, "B2GP-PLYP-D3(BJ) against ωB97M-V": {"on_each_member's_sign": {"agree": 5, "disagree": 0}, "on_each_pair's_order": {"agree": 9, "disagree": 0, "too_close_to_tell": 1}, "mean_difference": 0.142, "mean_absolute_difference_as_percent_of_the_mean_size": 12.0, "mean_absolute_difference_in_changes_between_members_as_percent_of_their_mean_size": 24.5}}}, {"quantity": "the threshold at 0 K of dissociative ionisation, in eV", "methods_and_checks": ["A threshold is the least energy that an electron has to bring for the parts at rest, with no barrier or resonance calculated, and a negative one means that the step gives out energy. Single points in PySCF, in a triple-zeta basis with diffuse functions (quadruple zeta for CCSD(T)), on ωB97X-D3(BJ) structures, with a shared spin–orbit shift and, unless the value is vertical, zero-point energy. A member may never have been made. Each ion has the lowest form that any start reached. Other isomers weren't searched for, and may lie lower. The check that follows covers only the members that are marked as within it. On 16 measured thresholds of dissociative ionisation (of halomethanes, three hydrides and three carbonyls), ωB97M-V is off by a mean of 0.25 eV (2.1%), which passes the limit of 3% that was set beforehand, as do its trends."], "members": [{"member": "e⁻ + Ru(acac)(CO) → Ru(CO)⁺ + acac + 2 e⁻", "ωB97M-V": 11.21, "PBE0-D3(BJ)": 11.34, "r²SCAN-D4": 11.68, "B2GP-PLYP-D3(BJ)": 11.58}, {"member": "e⁻ + Co(acac)(CO) → Co(CO)⁺ + acac + 2 e⁻", "ωB97M-V": 11.12, "PBE0-D3(BJ)": 11.32, "r²SCAN-D4": 11.88, "B2GP-PLYP-D3(BJ)": 11.59}, {"member": "e⁻ + Rh(acac)(CO) → Rh(CO)⁺ + acac + 2 e⁻", "ωB97M-V": 11.0, "PBE0-D3(BJ)": 11.21, "r²SCAN-D4": 11.63, "B2GP-PLYP-D3(BJ)": 11.47}, {"member": "e⁻ + Ir(acac)(CO) → Ir(CO)⁺ + acac + 2 e⁻", "ωB97M-V": 11.92, "PBE0-D3(BJ)": 12.15, "r²SCAN-D4": 12.46, "B2GP-PLYP-D3(BJ)": 12.46}, {"member": "e⁻ + Cu(acac)(CO) → Cu(CO)⁺ + acac + 2 e⁻", "ωB97M-V": 10.92, "PBE0-D3(BJ)": 11.08, "r²SCAN-D4": 11.67, "B2GP-PLYP-D3(BJ)": 11.37}], "agreement": {"margin": 0.05, "all methods": {"on_each_member's_sign": {"agree": 5, "disagree": 0}, "on_each_pair's_order": {"agree": 6, "disagree": 1, "too_close_to_tell": 3}}, "PBE0-D3(BJ) against ωB97M-V": {"on_each_member's_sign": {"agree": 5, "disagree": 0}, "on_each_pair's_order": {"agree": 9, "disagree": 0, "too_close_to_tell": 1}, "mean_difference": 0.186, "mean_absolute_difference_as_percent_of_the_mean_size": 1.7, "mean_absolute_difference_in_changes_between_members_as_percent_of_their_mean_size": 11.3}, "r²SCAN-D4 against ωB97M-V": {"on_each_member's_sign": {"agree": 5, "disagree": 0}, "on_each_pair's_order": {"agree": 6, "disagree": 1, "too_close_to_tell": 3}, "mean_difference": 0.63, "mean_absolute_difference_as_percent_of_the_mean_size": 5.6, "mean_absolute_difference_in_changes_between_members_as_percent_of_their_mean_size": 35.7}, "B2GP-PLYP-D3(BJ) against ωB97M-V": {"on_each_member's_sign": {"agree": 5, "disagree": 0}, "on_each_pair's_order": {"agree": 9, "disagree": 0, "too_close_to_tell": 1}, "mean_difference": 0.46, "mean_absolute_difference_as_percent_of_the_mean_size": 4.1, "mean_absolute_difference_in_changes_between_members_as_percent_of_their_mean_size": 16.3}}}, {"quantity": "the threshold at 0 K of dissociative attachment, with the electron on what remains, in eV", "methods_and_checks": ["A threshold is the least energy that an electron has to bring for the parts at rest, with no barrier or resonance calculated, and a negative one means that the step gives out energy. Single points in PySCF, in a triple-zeta basis with diffuse functions (quadruple zeta for CCSD(T)), on ωB97X-D3(BJ) structures, with a shared spin–orbit shift and, unless the value is vertical, zero-point energy. A member may never have been made. Each ion has the lowest form that any start reached. Other isomers weren't searched for, and may lie lower. Thresholds of attachment aren't checked against measurements."], "members": [{"member": "e⁻ + Ru(acac)(CO) → Ru(CO)⁻ + acac", "note": "In the reference determinant of B2GP-PLYP-D3(BJ), Ru(CO)⁻ is a mixture of spins (⟨S²⟩ is 1.43, against 0.75 for a pure doublet), which makes B2GP-PLYP-D3(BJ) less sure.", "ωB97M-V": 2.9, "PBE0-D3(BJ)": 2.72, "r²SCAN-D4": 2.69, "B2GP-PLYP-D3(BJ)": 2.82}, {"member": "e⁻ + Co(acac)(CO) → Co(CO)⁻ + acac", "note": "In ωB97M-V, Co(CO)⁻ is a mixture of spins (⟨S²⟩ is 2.25, against 2.00 for a pure triplet), and no energy is corrected for that.", "ωB97M-V": 3.9, "PBE0-D3(BJ)": 3.73, "r²SCAN-D4": 3.6, "B2GP-PLYP-D3(BJ)": 4.13}, {"member": "e⁻ + Rh(acac)(CO) → Rh(CO)⁻ + acac", "ωB97M-V": 2.47, "PBE0-D3(BJ)": 2.24, "r²SCAN-D4": 2.28, "B2GP-PLYP-D3(BJ)": 1.91}, {"member": "e⁻ + Ir(acac)(CO) → Ir(CO)⁻ + acac", "ωB97M-V": 2.62, "PBE0-D3(BJ)": 2.39, "r²SCAN-D4": 2.45, "B2GP-PLYP-D3(BJ)": 2.22}, {"member": "e⁻ + Cu(acac)(CO) → Cu(CO)⁻ (as loosely held pieces) + acac", "note": "Cu(CO)⁻ has 1 stretched or broken Cu–C bond (3.70 Å). Without the long bond, its pieces are Cu (Hirshfeld charge -0.89) and CO (Hirshfeld charge -0.11). So this value isn't comparable with an intact ion's. The methods disagree on the spin of Cu(CO)⁻: the triplet is lower in r²SCAN-D4, by up to 0.06 eV. The relaxed Cu(CO)⁻ is taken as the singlet in every method.", "ωB97M-V": 3.66, "PBE0-D3(BJ)": 3.68, "r²SCAN-D4": 4.16, "B2GP-PLYP-D3(BJ)": 4.13}], "agreement": {"margin": 0.05, "all methods": {"on_each_member's_sign": {"agree": 5, "disagree": 0}, "on_each_pair's_order": {"agree": 9, "disagree": 1}}, "PBE0-D3(BJ) against ωB97M-V": {"on_each_member's_sign": {"agree": 5, "disagree": 0}, "on_each_pair's_order": {"agree": 9, "disagree": 0, "too_close_to_tell": 1}, "mean_difference": -0.158, "mean_absolute_difference_as_percent_of_the_mean_size": 5.3, "mean_absolute_difference_in_changes_between_members_as_percent_of_their_mean_size": 14.4}, "r²SCAN-D4 against ωB97M-V": {"on_each_member's_sign": {"agree": 5, "disagree": 0}, "on_each_pair's_order": {"agree": 9, "disagree": 1}, "mean_difference": -0.074, "mean_absolute_difference_as_percent_of_the_mean_size": 8.8, "mean_absolute_difference_in_changes_between_members_as_percent_of_their_mean_size": 42.1}, "B2GP-PLYP-D3(BJ) against ωB97M-V": {"on_each_member's_sign": {"agree": 5, "disagree": 0}, "on_each_pair's_order": {"agree": 9, "disagree": 0, "too_close_to_tell": 1}, "mean_difference": -0.068, "mean_absolute_difference_as_percent_of_the_mean_size": 11.2, "mean_absolute_difference_in_changes_between_members_as_percent_of_their_mean_size": 69.0}}}]}